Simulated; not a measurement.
{"formula": "Os3Sn7", "space_group": "Im-3m", "property": "relaxed structure and formation energy", "method": {"name": "r²SCAN", "program": "our DFT code", "known_error": "On alloys and other crystals with few anions or none in our tests, it missed measured formation enthalpies by 0.05 eV per atom and volumes by 1.5% on average. Its competing phases and elements may have used any of our builds. Put on one zero, their energies agreed within 0.13 meV per atom in nine of ten, but about one magnetic run in fifty ended in another state."}, "notes": ["A learned potential took the relaxation's first steps, and DFT finished it. No distortion of lower symmetry was looked for, except any that an order of spins or orbitals brings, so the crystal may be unstable against one.", "The values with spin–orbit coupling rest on a further run, with no atom moved. All the others leave it out. In our tests on six compounds, our DFT code and VASP differed by 0.01 eV per atom on average in the coupling's effect on the formation energy.", "The hull is built from a list of measured and predicted phases of these elements, in the same method. Most of those were relaxed by a learned potential and then loosely by DFT, which in a few left the potential's cell as it was.", "In our tests the cohesive energies of 22 transition metals missed by 0.4 eV per atom on average, and a compound carries its elements' errors in proportion.", "The states at the Fermi level are averaged over about 0.1 eV.", "A label such as Sn1 counts that element's sites, in the structure's order.", "The measured crystal that matches it was made under high pressure, and may be only metastable at normal pressure.", "The formation energy is relative to hcp Os and grey Sn.", "Our list of phases has no other structure of this formula, so none was compared.", "r²SCAN puts grey tin, the reference for Sn, about 0.1 eV per atom too far below white tin, the metal (against the real difference in Mehl et al., arXiv:2010.07168). So a metal's formation energy can be about 0.1 eV too high for each Sn atom, as our fit to measured intermetallics also finds, with a wide scatter. That changes its energy above the hull only where elemental Sn is a competing phase."], "structure": {"cell": {"a": 9.43}, "sites": [["Os", "12e", 0.3439, 0, 0], ["Sn", "12d", 0.25, 0, 0.5], ["Sn", "16f", 0.1605, 0.1605, 0.1605]], "relaxed_in": "r²SCAN", "before_relaxation": {"source": "a measured one from the Crystallography Open Database", "space_group": "Im-3m", "cell": {"a": 9.385}, "sites": [["Os", "12e", 0.34, 0, 0], ["Sn", "12d", 0.25, 0, 0.5], ["Sn", "16f", 0.16, 0.16, 0.16]]}}, "values": {"formation_energy_eV_per_atom": 0.052, "energy_above_hull_meV_per_atom": 52, "cohesive_energy_eV_per_atom": 4.67, "band_gap_eV": 0.0, "states_at_fermi_level_per_eV_per_atom": 0.56, "unenhanced_sommerfeld_coefficient_mJ_per_K2_per_mol_of_atoms": 1.32, "density_g_per_cm3": 11.1, "volume_Å3_per_atom": 20.96, "magnetic_order": "none", "formation_energy_with_spin_orbit_eV_per_atom": 0.068, "band_gap_with_spin_orbit_eV": 0.0, "dimensions_of_bonding": 3, "is_polar": false, "nearest_neighbours_Å": {"Os–Sn": 2.75}, "neighbours": {"Os": "8 Sn (4 at 2.75 and 4 at 2.78 Å) and 1 Os at 2.94 Å", "Sn1": "4 Os at 2.78 Å and 4 Sn at 3.33 Å", "Sn2": "3 Os at 2.75 Å and 4 Sn (1 at 2.92 and 3 at 3.03 Å)"}, "lowest_mixture_of_other_formulas": [{"formula": "Sn", "share_of_atoms": 0.7}, {"formula": "Os", "share_of_atoms": 0.3}], "energy_above_that_mixture_meV_per_atom": 52}, "measured": ["Measured at an unlisted temperature: a = 9.385 Å (Kalyaeva and Popova, Izvestiya Akademii Nauk SSSR, Neorganicheskie Materialy 19, 1106, 1983; COD 1521725). That crystal was made under high pressure. The relaxed volume is 1.4% larger. In the measured cell, the relaxed fractional coordinates put every atom within 0.04 Å of its measured place."], "notes_on_the_results": {"notes": ["The relaxed crystal is itself among the listed phases, one from the Materials Project, and the Materials Project or the COD lists a sample in its space group.", "No lower state came from starting with parallel or opposed spins."]}, "run_times": {"relaxation_and_ground_state": ["The learned potential PET-MAD, first guess at the structure, which DFT may not use (20 atoms): 13 s on 4 vCPUs (AMD EPYC).", "Our DFT code, r²SCAN single point, 7 runs (20 atoms): from 13 s (5×5×5 k-mesh, light settings) to 25 s (5×5×5 k-mesh, spin-polarised, light settings) on 4 vCPUs (AMD EPYC), summing to 2.2 min.", "Our DFT code, r²SCAN single point, 5 runs (spin-polarised, light settings): from 14 s to 25 s (both of those: 20 atoms, 5×5×5 k-mesh) on 16 vCPUs (AMD EPYC), summing to 98 s.", "Our DFT code, r²SCAN relaxation, 2 runs (20 atoms): 10 s (4×4×4 k-mesh, 5 steps) and 11 s (5×5×5 k-mesh, 4 steps) on 16 vCPUs (AMD EPYC).", "Our DFT code, r²SCAN single point with band energies (20 atoms, 5×5×5 k-mesh, bands at 29 k-points): 12 s on 16 vCPUs (AMD EPYC).", "Our DFT code, r²SCAN single point with density of states (20 atoms, 4×4×4 k-mesh, 8×8×8 k-mesh for the density of states): 11 s on 16 vCPUs (AMD EPYC).", "Our DFT code, r²SCAN+SOC single point with density of states (20 atoms, 4×4×4 k-mesh, 8×8×8 k-mesh for the density of states): 27 s on 16 vCPUs (AMD EPYC).", "Together these used 55 vCPU-minutes."]}}